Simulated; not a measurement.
{"formula": "Sc3MoC4", "space_group": "Immm", "property": "Bader charges", "method": {"name": "r²SCAN, with Bader's analysis of the density", "program": "our DFT code", "known_error": "In our tests on over 100 crystals, our DFT code's and VASP's mean charges of an element differed by 0.01 e in the median, and by about 0.3 e at most, in perchlorates, where our DFT code's match a calculation with all the electrons."}, "notes": ["A Bader charge is not an oxidation state: in a salt it's usually smaller, and in an alloy it also counts how the atoms share the space.", "Our own script averages the atoms' charges, and gives any maximum of the density on a bond between two like atoms of a non-metal or metalloid to those atoms.", "Electrons between the atoms, as in an electride, count as an atom's unless the density has a maximum there.", "The remaining notes are on the crystal's structure and ground state.", "r²SCAN can give a metal moments that are too large, or that the real one lacks, and can choose the wrong order."], "values": {"mean_charges_e": {"Sc": 1.63, "Mo": 0.43, "C": -1.33}, "mean_basin_volumes_Å3": {"Sc": 9.7, "Mo": 16.0, "C": 12.6}}, "structure": {"cell": {"a": 3.397, "b": 4.547, "c": 12.366}, "sites": [["Sc", "2a", 0, 0, 0], ["Sc", "4j", 0.5, 0, 0.3083], ["Mo", "2c", 0.5, 0.5, 0], ["C", "8l", 0, 0.3407, 0.3724]], "relaxed_in": "r²SCAN", "starting_structure": "a calculated one from the Alexandria database"}, "ground_state": {"method": "r²SCAN", "program": "our DFT code", "energy_above_hull_meV_per_atom": 80, "magnetic_order": "antiferromagnetic"}, "run_times": {"this_property": ["Our DFT code, r²SCAN single point with Bader charges (16 atoms, 480 k-points, spin-polarised): 40 s on 16 vCPUs (AMD EPYC)."]}}